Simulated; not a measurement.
{"formula": "BiScS2", "space_group": "P1", "property": "electric field gradients and quadrupole couplings", "method": {"name": "r²SCAN+rVV10", "program": "dft", "known_error": "In our tests on 74 crystals, 83 quadrupole couplings of various elements lay typically 10% from the measured ones, and within 25% four times in five, though small ones can be far off."}, "notes": ["The gradients are for atoms at rest. Vzz is the tensor's principal value of largest size. A coupling is the size of eQVzz/h, for the isotope's tabulated quadrupole moment Q (Stone, IAEA, INDC(NDS)-0833, 2021, and for Bi arXiv:2503.19488). A site's number counts its element's sites in the structure's order. The gradients are calculated with harder PAW data than usual, which can change the gradients at elements other than Bi by about a tenth.", "Spin–orbit coupling is left out, which can move the gradients at and beside Bi. In our tests it moved some heavy elements' by next to nothing, and Bi's in Bi₂Se₃ by over half.", "The remaining notes are on the crystal's structure and ground state.", "Without spin–orbit coupling, the gap in r²SCAN+rVV10 of a compound of Pb, Bi or Po can be far wider than the real one, as it is in PbTe and Bi₂Te₃.", "With spin–orbit coupling a gap in r²SCAN+rVV10 is usually too narrow, so it needn't be nearer the real one than the gap without."], "caution": "Some of these results are doubtful; see the notes after them.", "structure": {"cell": {"a": 3.888, "b": 6.368, "c": 8.165, "alpha": 93.1, "beta": 96.23, "gamma": 90.58}, "sites": [["Bi", "1a", 0, 0, 0], ["Bi", "1a", 0.4846, 0.6393, 0.0018], ["Sc", "1a", 0.1082, 0.4348, 0.4988], ["Sc", "1a", 0.6086, 0.9429, 0.505], ["S", "1a", 0.0673, 0.082, 0.3263], ["S", "1a", 0.1505, 0.7876, 0.6719], ["S", "1a", 0.5751, 0.594, 0.3259], ["S", "1a", 0.6464, 0.2917, 0.6642]], "relaxed_in": "r²SCAN+rVV10", "starting_structure": "a calculated one from the Alexandria database"}, "values": {"sites": {"Bi1": {"Vzz_1e21_V_per_m2": 109, "asymmetry": 0.13, "Vzz_axis": "towards a neighbouring S", "isotope": "209Bi", "quadrupole_coupling_size_MHz": 1112, "highest_NQR_line_MHz": 185}, "Bi2": {"Vzz_1e21_V_per_m2": 104, "asymmetry": 0.13, "Vzz_axis": "towards a neighbouring S", "isotope": "209Bi", "quadrupole_coupling_size_MHz": 1061, "highest_NQR_line_MHz": 177}, "Sc1": {"Vzz_1e21_V_per_m2": -0.77, "asymmetry": 0.99, "isotope": "45Sc", "quadrupole_coupling_size_MHz": 4.1, "highest_NQR_line_MHz": 0.786}, "Sc2": {"Vzz_1e21_V_per_m2": -1.87, "asymmetry": 0.9, "isotope": "45Sc", "quadrupole_coupling_size_MHz": 9.96, "highest_NQR_line_MHz": 1.95}, "S1": {"Vzz_1e21_V_per_m2": 7.68, "asymmetry": 0.13, "isotope": "33S", "quadrupole_coupling_size_MHz": 12.9, "highest_NQR_line_MHz": 6.46}, "S2": {"Vzz_1e21_V_per_m2": 3.35, "asymmetry": 0.91, "isotope": "33S", "quadrupole_coupling_size_MHz": 5.63, "highest_NQR_line_MHz": 3.18}, "S3": {"Vzz_1e21_V_per_m2": 7.79, "asymmetry": 0.21, "isotope": "33S", "quadrupole_coupling_size_MHz": 13.1, "highest_NQR_line_MHz": 6.59}, "S4": {"Vzz_1e21_V_per_m2": -0.9, "asymmetry": 0.57, "isotope": "33S", "quadrupole_coupling_size_MHz": 1.51, "highest_NQR_line_MHz": 0.794}}}, "ground_state": {"method": "r²SCAN+rVV10", "program": "dft", "energy_above_hull_meV_per_atom": 54, "magnetic_order": "none"}, "notes_on_the_results": {"notes": ["By Löwdin's projections, Bi1's p orbital along the axis of Vzz holds 0.63 electrons, and the two across it 1.05 each on average; Bi2's p orbital along the axis of Vzz holds 0.64 electrons, and the two across it 1.04 each on average. These counts move charge from anions to cations, so they compare only between sites with like neighbours, and to about 0.03 electron. In our tests such counts followed large changes of a gradient, but not always those of about 10%.", "Where the asymmetry is near 1, Vzz's sign and axis say little."]}, "run_times": {"this_property": ["r²SCAN+rVV10 single point with electric field gradients (8 atoms, 192 k-points, 800 eV cutoff): 32 s on 16 vCPUs (AMD EPYC).", "r²SCAN+rVV10 single point (8 atoms, 192 k-points): 16 s on 16 vCPUs (AMD EPYC).", "Together these used 13 vCPU-minutes."]}}